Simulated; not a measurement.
{"formula": "La2MgPd4Si3", "space_group": "P-4m2", "property": "orbital make-up of the electronic states", "method": {"name": "r²SCAN, with Löwdin's projections of the states", "program": "our DFT code", "known_error": "In our tests on 61 crystals, our DFT code and VASP agreed within 0.05 eV on a centre and 1 point on a share nine times in ten, but another choice of orbitals often changes a share by 10 to 60% of itself, and typically moves a centre by 0.1 eV, or by 0.3 for an early metal's d and 0.7 for a metal's p."}, "notes": ["Our DFT code projects the states on free atoms' orbitals, made orthogonal by Löwdin's method, and our own script averages over energy, so counts and shares are approximate.", "A shell's centre is the mean energy of the middle 80% of its filled states, over all its element's atoms, and its marks are the means around their 10% and 90% points. Its count includes its share of the bonds, so a formally empty shell has one too.", "Energies are from the Fermi level, and states are counted down to −12 eV, or −17 for La 5d and Si 3p. A shell may have gaps between its marks, so its centre is a mean and needn't be a level. Weight in a distant band can pull a mark far out, and the centre too.", "Densities of states are of both spins, and are converged to about 5%, except beside narrow peaks and in dips. Those at the Fermi level are averaged over about 0.1 eV, so beside a steep edge they take in its tail.", "The rest of the states lies in shells that aren't named, such as most elements' outer s, or in no orbital, as between the atoms. Most metals' empty p shells aren't projected on, so their neighbours' counts and shares take in part of that weight.", "The d shell of La is wide enough to take in part of the neighbours' states, so its weight in the filled states and at the Fermi level can be too high.", "The f shell of La is empty in the free atom, so its count is mixed in from other states, and its weight in the filled states and at the Fermi level depends much on the projection."], "structure": {"cell": {"a": 4.3, "c": 10.227}, "sites": [["La", "2g", 0, 0.5, 0.2554], ["Mg", "1a", 0, 0, 0], ["Pd", "1c", 0.5, 0.5, 0.5], ["Pd", "1d", 0, 0, 0.5], ["Pd", "2g", 0, 0.5, 0.8636], ["Si", "1b", 0.5, 0.5, 0], ["Si", "2g", 0, 0.5, 0.6246]], "relaxed_in": "r²SCAN", "starting_structure": "a calculated one from the Alexandria database"}, "values": {"filled_shells": {"La 5d": {"electrons_per_atom": 2.2, "centre_eV": -2.45, "lower_mark_eV": -6.8, "upper_mark_eV": -0.3}, "La 4f": {"electrons_per_atom": 0.2, "centre_eV": -2.04, "lower_mark_eV": -5.0, "upper_mark_eV": -0.2}, "Pd 4d": {"electrons_per_atom": 9.3, "centre_eV": -3.75, "lower_mark_eV": -5.0, "upper_mark_eV": -2.2}, "Si 3p": {"electrons_per_atom": 3.0, "centre_eV": -3.0, "lower_mark_eV": -5.3, "upper_mark_eV": -0.5}}, "states_at_the_fermi_level_per_eV_per_atom": 0.42, "mean_states_per_eV_per_atom_in_ranges_from_the_fermi_level": {"−1.5 to 0 eV": 0.54, "−0.3 to 0 eV": 0.52, "0 to 0.3 eV": 0.59, "0 to 1.5 eV": 0.44}, "shares_at_the_fermi_level_percent": {"Si 3p": 32, "La 5d": 29, "Pd 4d": 21, "La 4f": 3, "the rest": 14}, "states_at_the_fermi_level_per_eV_per_atom_of_its_element": {"La 5d": 0.62, "La 4f": 0.069, "Pd 4d": 0.23, "Si 3p": 0.46}}, "ground_state": {"method": "r²SCAN", "program": "our DFT code", "energy_above_hull_meV_per_atom": 32, "magnetic_order": "none"}, "notes_on_the_results": {"notes": ["Within 1.5 eV of the Fermi level the density of states, per eV and atom and averaged over about 0.1 eV, is highest (0.77) at −0.65 eV. It stays above half of that from −1.28 to +0.78 eV. Within 1.5 eV of the Fermi level it is lowest (0.30) at the upper end of that range."]}, "run_times": {"this_property": ["Our DFT code, r²SCAN single point with density of states (10 atoms, 256 k-points, 1,575-point k-mesh for the density of states): 25 s on 16 vCPUs (AMD EPYC)."]}}